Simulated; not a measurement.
{"case": "Cl as an interstitial at the interface of Er₃Si₅(0001) on Si(111)", "method": "The results below are calculated by density functional theory, and not measured. Each follows the name of its functional. The learned potential PET-MAD relaxed 195 starting structures. From its lowest, the roomiest holes, forms found in other regions and displacements of the best, r²SCAN in our DFT code (PAW, 500 eV, Gaussian smearing of 0.1 eV) relaxed 35 to 0.02 eV/Å on a shifted 3×2 k-mesh, and gave the listed sites' values on 6×4. The slab has a dipole correction. Its two ends are held, at the distance that PET-MAD's relaxation or else the clean cell gave, unless r²SCAN's stress across it was over 0.3 GPa and so reset that. HSE06, also in our DFT code, ran on the whole cell at r²SCAN's structures. Its value is its difference from r²SCAN on 2×1, added to r²SCAN's. Band edges are the bulk crystal's in the same functional, placed in the cell by the potential at its atoms. For the lower density, only each region's lowest site, and any undistorted rival of a distorted one, were relaxed again by r²SCAN in a wider cell, with spin where they had it and values on 3×3. The meshes leave a change of under about 0.03 eV between the densities unresolved. Er is trivalent, with its 4f shell in the core, and PET-MAD was given Y in its place. A site has spin only where a moment is given. Nothing has spin–orbit coupling.", "check_against_measurements": "This method failed its check against measurements: r²SCAN missed 14 segregation and partition energies at silicides and germanides by 0.46 eV (root mean square), against 0.28 eV for guessing zero, though nearly all of those rest on one study each and about half weren't at equilibrium. Its shifts at the lowest site missed 22 measured changes in the effective barrier, mostly at unknown densities of dopant, by 0.26 eV, against 0.29 eV for guessing no change, and had the right sign for only 11 of the 15 that were 0.1 eV or more. No measurement tested the segregation energy from the semiconductor's interior, which site is lowest, the barriers themselves, or any value in HSE06 or at the lower density.", "numerical_checks": "In 24 cases at contacts, r²SCAN single points in VASP came within 0.08 eV of our DFT code's for one segregation energy each and any shift, and a finer k-mesh moved those by up to 0.04 eV. A longer search found no lower site for that energy but for a form of Se in Si that only a dense sheet can take. A slab thinner by a fifth moved four dopants' energies at one contact by up to 0.07 eV from the semiconductor's interior and 0.13 eV from the metal's.", "limits": "This is one ordered interface at 0 K, with one dopant atom in each cell. It has no steps, dislocations, vacancies, clusters or second phases, which can dominate a real sample, and nothing tests whether so much of the dopant would dissolve.", "interface": "Calculated figures here are r²SCAN's, unless another method is named. Er₃Si₅ (AlB₂ type with ordered vacancies, space group P-62m, with a = 6.52 and c = 4.12 Å before straining) is laid with its (0001) face on Si(111), and its [−1 0 1 0] direction along the semiconductor's [1 0 −1]. The semiconductor has r²SCAN's own lattice, and the contact is strained to fit it, by +2.2% both along that direction and across it. This orientation was picked because it fits a small cell, and needn't be the one in which a real film grows. The Si ends in a plane of 6 Si. The next plane has 6 Er, and the one over it 10 Si. The bonds from the semiconductor to the contact, up to 1.2 times the sum of the covalent radii, are 24 Si–Er of 2.98 to 3.06 Å. The slab has 29 Å of the semiconductor under 14 Å of the contact. The contact's far face is held on the strained crystal's sites, and is bare. Hydrogen closes every bond of the semiconductor's far face. The learned potential PET-MAD searched over where each crystal ends and how the two lie, with single atoms of Er and Si added or removed, and r²SCAN relaxed 4 of its lowest structures. The lowest of those was taken. Short anneals with that potential then found no lower arrangement of the same atoms. Er has its 4f shell in the core, and in that search the learned potential treated it as yttrium. The search may have missed a lower structure, and kept only abrupt ones, so any mixing or further reaction of the two crystals is left out. The structure wasn't compared with a measured one.", "definitions": "The segregation energy is that of the cell with Cl on the lowest site found at the interface, less that with it on the lowest found in one side's interior, both as an interstitial. It is negative where the dopant prefers the interface, which reaches from about 3.1 Å under the boundary to 4.0 Å over it. The boundary is the height at which Si, below, meets Er₃Si₅. The energies in sites count from that lowest site at the interface. Every cell is neutral and has one dopant, so in an interior too the dopants form a sheet. Its carriers can pass to the other side, 1 to 2 nm away, so that reference isn't a bulk crystal's at a set Fermi level. The shift is the doped cell's barrier for electrons less the clean cell's, from the electrostatic potential at the deep atoms of each side, so that it includes any band bending in the first 1 to 2 nm. The barrier for holes changes by as much the other way. A barrier lies between the Fermi level and a band edge of bulk Si, and is negative where the Fermi level is in that band. Cl was also tried in place of Er or Si, with DFT only where the potential put that near the lowest. Sites that replace different atoms are compared at the chemical potentials that the crystals Si and Er₃Si₅ set.", "warnings": ["HSE06 had a coarse k-mesh here, on which other contacts' shifts were up to about 0.1 eV off.", "Some of these results are doubtful; see the notes after them."], "dopant_density_in_1e14_per_cm2": 1.3, "segregation_energy_eV": {"from the interior of Si": {"r2SCAN": -3.13, "HSE06": -3.19}, "from the interior of Er₃Si₅": {"r2SCAN": -0.73, "HSE06": -0.89}}, "electron_barrier_shift_eV": {"r2SCAN": 0.03, "HSE06": 0.04}, "lowest_site_at_the_interface": {"relaxed_in": "r2SCAN", "place": "the interface", "sort": "as an interstitial", "height_over_the_boundary_A": 0.6, "neighbours": "3 Er at 2.51 to 2.52 Å"}, "partition_energy_eV": {"inside Er₃Si₅ less inside Si": {"r2SCAN": -2.41, "HSE06": -2.3}}, "barriers_eV": {"r2SCAN": {"clean": {"for electrons": 0.1, "for holes": 0.68}, "doped": {"for electrons": 0.13, "for holes": 0.65}}, "HSE06": {"clean": {"for electrons": 0.18, "for holes": 0.97}, "doped": {"for electrons": 0.22, "for holes": 0.93}}}, "at_a_lower_density_in_r2SCAN": {"dopant_density_in_1e14_per_cm2": 0.65, "segregation_energy_eV": {"from the interior of Si": -3.22, "from the interior of Er₃Si₅": -0.08}, "electron_barrier_shift_eV": 0.01, "neighbours_at_the_interface": "3 Er at 2.52 Å"}, "over_all_sorts_of_site_in_r2SCAN": {"lowest_sort": {"at the interface": "as an interstitial", "inside Si": "as an interstitial", "inside Er₃Si₅": "in place of Si"}, "segregation_energy_eV": {"from the interior of Si": -3.13, "from the interior of Er₃Si₅": 0.06}, "electron_barrier_shift_eV": 0.03}, "sites": [{"relaxed_in": "r2SCAN", "place": "the interior of Si", "sort": "as an interstitial", "height_over_the_boundary_A": -15.7, "neighbours": "2 Si at 2.17 Å", "largest_move_of_another_atom_A": 0.8, "counts_as_the_interface": false, "energy_eV": {"r2SCAN": 3.14}, "raises_the_upper_ends_levels_against_the_lowers_by_eV": {"r2SCAN": 0.15}}, {"relaxed_in": "r2SCAN", "place": "the interior of Si", "sort": "as an interstitial", "height_over_the_boundary_A": -12.5, "neighbours": "2 Si at 2.17 Å", "largest_move_of_another_atom_A": 0.8, "counts_as_the_interface": false, "energy_eV": {"r2SCAN": 3.13, "HSE06": 3.19}, "raises_the_upper_ends_levels_against_the_lowers_by_eV": {"r2SCAN": 0.13}}, {"relaxed_in": "r2SCAN", "place": "the interface", "sort": "as an interstitial", "height_over_the_boundary_A": -3.1, "neighbours": "2 Si at 2.11 to 2.18 Å", "largest_move_of_another_atom_A": 0.7, "counts_as_the_interface": true, "energy_eV": {"r2SCAN": 3.34}, "electron_barrier_shift_eV": {"r2SCAN": -0.1}}, {"relaxed_in": "r2SCAN", "place": "the interface", "sort": "as an interstitial", "height_over_the_boundary_A": 0.1, "neighbours": "1 Si at 2.21 Å and 3 Er at 2.64 to 2.66 Å", "largest_move_of_another_atom_A": 0.9, "counts_as_the_interface": true, "energy_eV": {"r2SCAN": 1.4}, "electron_barrier_shift_eV": {"r2SCAN": 0.02}}, {"relaxed_in": "r2SCAN", "place": "the interface", "sort": "as an interstitial", "height_over_the_boundary_A": 0.3, "neighbours": "3 Er at 2.51 to 2.52 Å", "counts_as_the_interface": true, "energy_eV": {"r2SCAN": 1.33}, "electron_barrier_shift_eV": {"r2SCAN": 0.1}}, {"relaxed_in": "r2SCAN", "place": "the interface", "sort": "as an interstitial", "height_over_the_boundary_A": 0.6, "neighbours": "3 Er at 2.51 to 2.52 Å", "counts_as_the_interface": true, "energy_eV": {"r2SCAN": 0.0, "HSE06": 0.0}, "electron_barrier_shift_eV": {"r2SCAN": 0.03, "HSE06": 0.04}}, {"relaxed_in": "r2SCAN", "place": "the interface", "sort": "in place of Si", "height_over_the_boundary_A": 1.1, "neighbours": "3 Er at 2.49 to 2.60 Å", "replaces_atom": 132, "moved_off_that_site_A": 2.5, "counts_as_the_interface": true, "energy_eV": {"r2SCAN": 0.06}, "electron_barrier_shift_eV": {"r2SCAN": -0.03}}, {"relaxed_in": "r2SCAN", "place": "the interior of Er₃Si₅", "sort": "in place of Si", "height_over_the_boundary_A": 7.0, "neighbours": "6 Er at 2.66 to 3.27 Å and 1 Si at 2.87 Å", "replaces_atom": 152, "moved_off_that_site_A": 0.5, "largest_move_of_another_atom_A": 1.6, "counts_as_the_interface": false, "energy_eV": {"r2SCAN": -0.06}}, {"relaxed_in": "r2SCAN", "place": "the interior of Er₃Si₅", "sort": "as an interstitial", "height_over_the_boundary_A": 7.0, "neighbours": "2 Si at 2.73 to 2.75 Å and 4 Er at 2.75 to 2.78 Å", "largest_move_of_another_atom_A": 1.8, "counts_as_the_interface": false, "energy_eV": {"r2SCAN": 0.73, "HSE06": 0.89}}], "change_in_an_electrons_potential_energy": {"about": "In r²SCAN, with the dopant on that lowest site: the median over the other atoms in slices of 4 Å, against the deep atoms of Si.", "height_over_the_boundary_A": [-30, -27, -23, -18, -14, -10, -6, -1, 2, 6, 10, 14], "eV": [0.0, 0.0, 0.0, 0.0, 0.0, 0.0, 0.0, 0.01, -0.07, -0.02, -0.03, -0.03]}, "structures": {"about": "Cartesian positions in Å, both relaxed in r²SCAN. The doped one has the lowest site at the interface, and began from PET-MAD's relaxed structure. Atoms count from 1.", "cell": [[0.0, 6.6678, 0.0], [-11.5489, 0.0, 0.0], [0.0, 0.0, 59.832]], "boundary_z": 38.17, "held_atoms": [1, 2, 8, 9, 15, 16, 22, 23, 29, 30, 36, 37, 43, 44, 45, 46, 47, 48, 162, 163, 164, 165, 166, 167, 168, 169, 183, 184, 185, 186, 187, 188, 189, 190], "clean": ["Si -1.924 3.334 7.995", "Si 0.001 4.446 8.755", "Si 0.000 4.446 11.109", "Si -9.624 5.557 11.896", "Si -9.624 5.557 14.252", "Si -7.699 0.000 15.038", "Si -7.699 0.000 17.395", "Si -3.849 0.000 7.995", "Si -1.924 1.112 8.755", "Si -1.924 1.112 11.109", "Si 0.000 2.223 11.896", "Si 0.000 2.223 14.252", "Si -9.624 3.334 15.038", "Si -9.624 3.333 17.395", "Si -9.623 3.334 7.995", "Si -7.699 4.446 8.755", "Si -7.699 4.446 11.109", "Si -5.774 5.557 11.896", "Si -5.774 5.557 14.252", "Si -3.849 0.000 15.038", "Si -3.849 0.000 17.395", "Si 0.001 0.000 7.995", "Si -9.623 1.112 8.755", "Si -9.624 1.112 11.109", "Si -7.699 2.223 11.896", "Si -7.699 2.223 14.252", "Si -5.774 3.334 15.038", "Si -5.774 3.333 17.395", "Si -5.774 3.334 7.995", "Si -3.849 4.446 8.755", "Si -3.849 4.446 11.109", "Si -1.924 5.557 11.896", "Si -1.924 5.557 14.252", "Si 0.000 0.000 15.038", "Si 0.000 0.000 17.395", "Si -7.699 0.000 7.995", "Si -5.774 1.112 8.755", "Si -5.774 1.112 11.109", "Si -3.849 2.223 11.896", "Si -3.849 2.223 14.252", "Si -1.925 3.334 15.038", "Si -1.925 3.333 17.395", "H -1.925 3.335 6.500", "H -3.849 0.000 6.500", "H -9.623 3.334 6.500", "H 0.000 0.001 6.500", "H -5.774 3.334 6.500", "H -7.699 0.000 6.500", "Si -5.774 1.110 18.181", "Si -5.774 1.111 20.538", "Si -3.850 2.221 21.324", "Si -3.850 2.221 23.681", "Si -1.925 3.332 24.467", "Si -1.925 3.333 26.825", "Si 0.000 4.443 27.610", "Si 0.000 4.443 29.968", "Si -9.625 5.554 30.754", "Si -7.699 4.444 18.181", "Si -7.699 4.444 20.538", "Si -5.774 5.555 21.324", "Si -5.775 5.555 23.681", "Si -3.850 -0.002 24.467", "Si -3.850 -0.002 26.825", "Si -1.925 1.110 27.611", "Si -1.925 1.110 29.968", "Si 0.000 2.220 30.754", "Si -1.925 1.111 18.181", "Si -1.925 1.111 20.538", "Si 0.000 2.221 21.324", "Si 0.000 2.221 23.682", "Si -9.624 3.332 24.467", "Si -9.624 3.332 26.825", "Si -7.700 4.444 27.610", "Si -7.700 4.444 29.968", "Si -5.775 5.554 30.754", "Si -3.850 4.444 18.181", "Si -3.850 4.444 20.538", "Si -1.925 5.555 21.324", "Si -1.925 5.555 23.681", "Si 0.000 -0.002 24.467", "Si 0.000 -0.002 26.825", "Si -9.624 1.109 27.611", "Si -9.624 1.109 29.968", "Si -7.700 2.221 30.752", "Si -9.624 1.110 18.181", "Si -9.624 1.111 20.538", "Si -7.699 2.221 21.324", "Si -7.699 2.221 23.681", "Si -5.775 3.332 24.467", "Si -5.775 3.332 26.825", "Si -3.850 4.443 27.610", "Si -3.850 4.443 29.968", "Si -1.925 5.554 30.752", "Si 0.000 4.444 18.181", "Si 0.000 4.444 20.538", "Si -9.624 5.555 21.324", "Si -9.624 5.555 23.682", "Si -7.699 -0.001 24.467", "Si -7.699 -0.001 26.825", "Si -5.775 1.109 27.611", "Si -5.775 1.109 29.968", "Si -3.850 2.220 30.754", "Si -9.625 5.554 33.113", "Si -7.700 -0.002 33.888", "Si -7.700 0.003 36.228", "Si -5.781 1.114 37.136", "Si 0.000 2.220 33.113", "Si -9.624 3.330 33.888", "Si -9.623 3.334 36.231", "Si -7.700 4.441 37.131", "Si -5.775 5.554 33.113", "Si -3.849 6.664 33.888", "Si -3.849 6.668 36.231", "Si -1.926 1.107 37.131", "Si -7.700 2.220 33.110", "Si -5.776 3.330 33.888", "Si -5.777 3.334 36.231", "Si -3.844 4.448 37.136", "Si -1.925 5.554 33.110", "Si -0.002 6.664 33.888", "Si -0.002 6.668 36.231", "Si -9.619 1.114 37.136", "Si -3.850 2.220 33.113", "Si -1.925 3.332 33.888", "Si -1.926 3.336 36.228", "Si -0.007 4.448 37.136", "Er -11.511 0.023 39.209", "Er -3.890 0.024 39.209", "Er -1.926 3.289 39.208", "Si -9.347 1.273 41.216", "Si -6.054 1.273 41.216", "Si -1.926 0.789 41.214", "Si -3.851 2.220 41.129", "Si -0.001 2.220 41.129", "Er -11.434 0.065 43.206", "Er -3.966 0.065 43.206", "Er -1.926 3.200 43.209", "Er -5.736 3.358 39.209", "Er -9.664 3.357 39.209", "Er -7.700 6.623 39.208", "Si -3.572 4.607 41.216", "Si -0.280 4.607 41.216", "Si -7.700 4.123 41.214", "Si -9.625 5.554 41.129", "Si -5.775 5.554 41.129", "Er -5.660 3.399 43.206", "Er -9.741 3.399 43.206", "Er -7.700 6.534 43.209", "Si -9.352 1.268 45.236", "Si -6.048 1.268 45.236", "Si -1.926 0.802 45.242", "Si -3.853 2.220 45.224", "Si 0.001 2.220 45.224", "Er -11.441 0.059 47.251", "Er -3.960 0.059 47.251", "Er -1.926 3.209 47.247", "Si -9.345 1.273 49.281", "Si -6.056 1.273 49.281", "Si -1.926 0.784 49.284", "Si -3.853 2.217 49.299", "Si 0.000 2.217 49.299", "Er -11.448 0.056 51.309", "Er -3.954 0.056 51.309", "Er -1.926 3.212 51.309", "Si -9.344 1.270 53.332", "Si -6.057 1.270 53.332", "Si -1.926 0.783 53.332", "Si -3.851 2.219 53.332", "Si -0.002 2.219 53.332", "Si -3.578 4.602 45.236", "Si -0.274 4.602 45.236", "Si -7.701 4.136 45.242", "Si -9.627 5.554 45.224", "Si -5.773 5.553 45.224", "Er -5.667 3.393 47.251", "Er -9.734 3.393 47.251", "Er -7.701 6.543 47.247", "Si -3.571 4.607 49.281", "Si -0.282 4.607 49.281", "Si -7.701 4.118 49.284", "Si -9.627 5.551 49.299", "Si -5.774 5.551 49.299", "Er -5.673 3.390 51.309", "Er -9.728 3.390 51.309", "Er -7.701 6.546 51.309", "Si -3.570 4.604 53.332", "Si -0.283 4.604 53.332", "Si -7.701 4.117 53.332", "Si -9.626 5.553 53.332", "Si -5.776 5.553 53.332"], "doped": ["Si -1.924 3.334 7.820", "Si 0.001 4.446 8.580", "Si 0.000 4.447 10.936", "Si -9.624 5.558 11.725", "Si -9.624 5.558 14.083", "Si -7.700 0.001 14.871", "Si -7.700 0.002 17.230", "Si -3.849 0.000 7.821", "Si -1.924 1.112 8.580", "Si -1.925 1.113 10.937", "Si 0.000 2.224 11.725", "Si 0.000 2.224 14.083", "Si -9.624 3.335 14.871", "Si -9.625 3.336 17.230", "Si -9.623 3.334 7.820", "Si -7.699 4.446 8.580", "Si -7.699 4.447 10.936", "Si -5.774 5.558 11.725", "Si -5.775 5.558 14.083", "Si -3.850 0.001 14.871", "Si -3.850 0.002 17.230", "Si 0.001 0.000 7.821", "Si -9.623 1.112 8.580", "Si -9.624 1.113 10.937", "Si -7.699 2.224 11.725", "Si -7.699 2.224 14.083", "Si -5.775 3.335 14.871", "Si -5.775 3.336 17.230", "Si -5.774 3.334 7.821", "Si -3.849 4.446 8.580", "Si -3.849 4.447 10.936", "Si -1.925 5.558 11.725", "Si -1.925 5.558 14.083", "Si 0.000 0.001 14.871", "Si -0.001 0.002 17.230", "Si -7.699 0.000 7.820", "Si -5.774 1.112 8.580", "Si -5.774 1.113 10.937", "Si -3.850 2.224 11.725", "Si -3.850 2.224 14.083", "Si -1.925 3.335 14.871", "Si -1.926 3.336 17.230", "H -1.924 3.335 6.325", "H -3.849 0.000 6.326", "H -9.623 3.334 6.326", "H 0.000 0.001 6.326", "H -5.774 3.334 6.326", "H -7.699 0.000 6.326", "Si -5.775 1.113 18.017", "Si -5.775 1.113 20.376", "Si -3.851 2.224 21.164", "Si -3.851 2.225 23.523", "Si -1.926 3.336 24.311", "Si -1.927 3.337 26.670", "Si 0.002 4.446 27.453", "Si 0.005 4.445 29.809", "Si -9.625 5.559 30.613", "Si -7.700 4.447 18.018", "Si -7.700 4.448 20.377", "Si -5.776 5.558 21.165", "Si -5.776 5.559 23.525", "Si -3.852 0.003 24.313", "Si -3.852 0.003 26.672", "Si -1.927 1.115 27.459", "Si -1.927 1.115 29.818", "Si -0.001 2.226 30.609", "Si -1.926 1.113 18.018", "Si -1.926 1.113 20.377", "Si -0.001 2.224 21.164", "Si -0.001 2.225 23.523", "Si -9.624 3.335 24.310", "Si -9.623 3.335 26.668", "Si -7.701 4.450 27.457", "Si -7.701 4.453 29.816", "Si -5.778 5.559 30.613", "Si -3.850 4.447 18.018", "Si -3.851 4.447 20.377", "Si -1.926 5.559 21.165", "Si -1.926 5.560 23.525", "Si -0.001 0.003 24.313", "Si -0.001 0.003 26.672", "Si -9.625 1.114 27.463", "Si -9.625 1.115 29.824", "Si -7.701 2.235 30.606", "Si -9.625 1.113 18.017", "Si -9.626 1.113 20.376", "Si -7.700 2.224 21.162", "Si -7.701 2.224 23.520", "Si -5.778 3.335 24.310", "Si -5.779 3.335 26.668", "Si -3.856 4.446 27.453", "Si -3.859 4.445 29.810", "Si -1.927 5.550 30.574", "Si -0.001 4.447 18.018", "Si -0.001 4.447 20.377", "Si -9.625 5.558 21.165", "Si -9.625 5.559 23.525", "Si -7.701 0.003 24.312", "Si -7.701 0.004 26.671", "Si -5.777 1.114 27.463", "Si -5.778 1.115 29.824", "Si -3.852 2.226 30.609", "Si -9.624 5.560 32.978", "Si -7.702 0.028 33.744", "Si -7.701 0.067 36.086", "Si -5.679 1.071 36.962", "Si 0.000 2.225 32.972", "Si -9.627 3.337 33.770", "Si -9.639 3.343 36.125", "Si -7.700 4.537 36.956", "Si -5.779 5.560 32.978", "Si -3.831 6.657 33.717", "Si -3.799 6.655 36.055", "Si -1.927 1.113 37.010", "Si -7.701 2.242 32.965", "Si -5.775 3.337 33.770", "Si -5.763 3.342 36.125", "Si -3.824 4.464 37.001", "Si -1.927 5.542 32.922", "Si -0.024 6.657 33.717", "Si -0.055 6.655 36.055", "Si -9.724 1.071 36.962", "Si -3.853 2.225 32.972", "Si -1.927 3.335 33.746", "Si -1.927 3.330 36.098", "Si -0.029 4.465 37.001", "Er -11.507 0.052 39.136", "Er -3.894 0.051 39.136", "Er -1.926 3.258 39.118", "Si -9.498 1.215 41.220", "Si -5.903 1.214 41.219", "Si -1.926 0.705 41.182", "Si -3.768 2.229 41.126", "Si -0.084 2.229 41.126", "Er -11.462 0.059 43.209", "Er -3.938 0.058 43.209", "Er -1.926 3.194 43.231", "Er -5.532 3.423 39.171", "Er -9.870 3.424 39.172", "Er -7.699 6.425 39.186", "Si -3.455 4.640 41.195", "Si -0.394 4.639 41.196", "Si -7.701 4.248 41.254", "Si -9.704 5.536 41.118", "Si -5.696 5.534 41.118", "Er -5.658 3.386 43.180", "Er -9.743 3.386 43.180", "Er -7.700 6.575 43.164", "Si -9.341 1.277 45.218", "Si -6.060 1.276 45.218", "Si -1.926 0.810 45.256", "Si -3.861 2.216 45.222", "Si 0.009 2.217 45.222", "Er -11.436 0.055 47.244", "Er -3.965 0.054 47.244", "Er -1.926 3.211 47.241", "Si -9.340 1.275 49.279", "Si -6.061 1.275 49.279", "Si -1.926 0.776 49.282", "Si -3.853 2.216 49.294", "Si 0.001 2.216 49.294", "Er -11.448 0.056 51.309", "Er -3.954 0.056 51.309", "Er -1.926 3.212 51.309", "Si -9.344 1.270 53.332", "Si -6.057 1.270 53.332", "Si -1.926 0.783 53.332", "Si -3.851 2.219 53.332", "Si -0.001 2.219 53.332", "Si -3.587 4.595 45.233", "Si -0.266 4.596 45.233", "Si -7.701 4.103 45.209", "Si -9.614 5.551 45.197", "Si -5.787 5.550 45.197", "Er -5.674 3.393 47.244", "Er -9.728 3.393 47.243", "Er -7.701 6.546 47.235", "Si -3.569 4.608 49.277", "Si -0.283 4.609 49.277", "Si -7.701 4.111 49.280", "Si -9.626 5.552 49.296", "Si -5.775 5.551 49.296", "Er -5.673 3.390 51.309", "Er -9.728 3.390 51.309", "Er -7.701 6.546 51.309", "Si -3.570 4.604 53.332", "Si -0.283 4.604 53.332", "Si -7.701 4.117 53.332", "Si -9.626 5.553 53.332", "Si -5.776 5.553 53.332", "Cl -7.702 2.228 38.716"]}, "notes_on_the_results": {"warnings": ["On some of the other sites r²SCAN's Fermi level reaches a band edge, which limits their shifts.", "Inside Er₃Si₅, r²SCAN puts Cl 0.79 eV lower in place of Si, so the main value from there isn't counted from its lowest site.", "In r²SCAN the segregation energy from Er₃Si₅ changes by +0.65 eV at the lower density, so the main value isn't a lone dopant's.", "2 of the relaxed structures had rearranged the cell in a way that also lowers the clean one, and were set aside. So the clean structure isn't the lowest of its composition."]}, "run_times": ["r²SCAN relaxation in our DFT code, 56 runs (190 to 191 atoms): 149 to 789 s each on 16 vCPUs (AMD EPYC).", "search of the dopant's sites with the learned potential PET-MAD (190 atoms): 497 s on 16 vCPUs (Intel Xeon).", "r²SCAN single point in our DFT code, 18 runs (2 to 191 atoms): 3 to 690 s each on 16 vCPUs (AMD EPYC).", "run in our DFT code that needed a larger machine, 4 runs (190 to 191 atoms): 539 to 902 s each on 16 vCPUs (AMD EPYC).", "r²SCAN relaxation in our DFT code, 7 runs (191 to 381 atoms): 305 to 895 s each on 32 vCPUs (AMD EPYC).", "r²SCAN single point in our DFT code, 5 runs (190 to 381 atoms): 210 to 542 s each on 32 vCPUs (AMD EPYC).", "HSE06 single point in our DFT code, 4 runs (190 to 191 atoms): 1,612 to 2,774 s each on 60 vCPUs (Intel Xeon).", "r²SCAN band edges of a bulk crystal in our DFT code, 2 runs (2 atoms): 5 s each on 16 vCPUs (AMD EPYC).", "HSE06 band edges of a bulk crystal in our DFT code (2 atoms): 7 s on 16 vCPUs (AMD EPYC)."]}